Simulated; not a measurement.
{"formula": "SbAs3Se6", "space_group": "P2_1/m", "property": "point defect", "of": {"defect": "Sn on Sb's site"}, "method": {"name": "HSE06 supercell at one k-point, with the atoms held where r²SCAN+rVV10 left them after a search in PBEsol, and corrected for its size", "program": "VASP 6.6.1, with our DFT code for the band gap and the permittivities, and pydefect 0.10.1 for the correction", "known_error": "Twenty donors' levels were 0.13 eV from measured ones on average, but the eight deeper than 0.1 eV were 0.3 off and the worst 1.2."}, "notes": ["Charges from +1 to −1 were calculated, in a supercell of 60 atoms whose images lie 11.4 Å apart. There, at one mean-value k-point, away from Γ, VASP relaxed seven defect structures with PBEsol, and then, with r²SCAN+rVV10, the best at each charge that the defect held. A relaxation stops, often at its first step in the second functional, once it is predicted to gain under 4 meV more in the first or 8 meV in the second, and that gain is counted. One that runs out of steps may have up to 50 meV left. The size correction (after Kumagai and Oba) uses a static permittivity of 16 to 118 by axis.", "Only the nearest neighbours are listed, so longer bonds may be left out.", "The remaining notes are on the crystal's structure and ground state.", "Without spin–orbit coupling, a narrow gap in r²SCAN+rVV10 of a compound of Sb, Te, Hg or Tl can be too wide as well as too narrow."], "caution": "Some of these results are doubtful; see the notes after them.", "structure": {"cell": {"a": 11.642, "b": 3.809, "c": 12.126, "beta": 107.32}, "sites": [["Sb", "2e", 0.1679, 0.25, 0.4781], ["As", "2e", 0.3645, 0.25, 0.947], ["As", "2e", 0.5882, 0.25, 0.6299], ["As", "2e", 0.9143, 0.25, 0.1488], ["Se", "2e", 0.14, 0.25, 0.9928], ["Se", "2e", 0.2532, 0.25, 0.2959], ["Se", "2e", 0.5602, 0.25, 0.8944], ["Se", "2e", 0.6041, 0.25, 0.437], ["Se", "2e", 0.7385, 0.25, 0.2149], ["Se", "2e", 0.984, 0.25, 0.6312]], "relaxed_in": "r²SCAN+rVV10", "starting_structure": "a calculated one from the Alexandria database"}, "values": {"host_band_gap_eV": 0.94, "stable_charges": [1, -1], "further_charges_may_be_stable": true, "transition_levels": [{"charges": "+1/-1", "above_valence_band_eV": 0.06, "below_conduction_band_eV": 0.88}]}, "ground_state": {"method": "r²SCAN+rVV10", "program": "our DFT code", "energy_above_hull_meV_per_atom": 27, "magnetic_order": "none"}, "notes_on_the_results": {"notes": ["VASP then ran HSE06 on three of the defect's structures and on the perfect cell, with the atoms held. Those are the states that were stable in r²SCAN or might become so, and the hybrid hasn't tested any other charge. The valence-band top is the perfect cell's highest level, moved by r²SCAN's step from its k-point to the true top, and the gap of 0.9 eV is HSE06's by our DFT code. These values leave out spin–orbit coupling, which narrows the ground state's gap by 0.02 eV.", "As the Fermi level rises through the gap, the defect's charge goes from +1 to −1. (+1/−1) lies 0.06 eV above the valence-band top and 0.88 eV below the conduction-band bottom. It takes more than one electron at once, but there the charge 0 lies 0.06 eV higher by a hydrogen-like estimate, so near that a negative U isn't shown.", "Counting from the valence-band top, the study from r²SCAN+rVV10's energies, in the same gap, has (0/−1) shallow, under 0.01 eV from the valence-band top by a hydrogen-like model.", "At a charge of −1, it has 6 Se at 2.80 to 3.24 Å, where Sb had 6 Se at 2.67 to 3.22 Å. At a charge of +1, it has 7 Se at 2.85 to 3.36 Å, where Sb had 6 Se at 2.67 to 3.22 Å, and lies 0.7 Å off the site, and one Se atom has moved 0.8 Å off its site.", "A charge of 0 came out stable in r²SCAN, and here its energy is only an estimate, so the level that skips it may be false.", "The level (+1/−1) lies so near the valence-band top that the charge +1 may not be stable."]}, "run_times": {"this_property": ["Our DFT code, r²SCAN single point (20 atoms, 18 k-points): 13 s on 4 vCPUs (AMD EPYC).", "Our DFT code, r²SCAN single point (20 atoms, 72 k-points): 13 s on 16 vCPUs (AMD EPYC).", "Our DFT code, r²SCAN single point with band energies, 3 runs (20 atoms, 48 k-points): from 11 s (bands at 24 k-points) to 31 s (bands at 92 k-points) on 16 vCPUs (AMD EPYC), summing to 55 s.", "Our DFT code, r²SCAN single point with band energies (20 atoms, 42 k-points, bands at 4 k-points): 30 s on 4 vCPUs (AMD EPYC).", "Our DFT code, HSE06 single point with band energies (20 atoms, 36 k-points, bands at 5 k-points): 81 min on 32 vCPUs (AMD EPYC).", "Our DFT code, r²SCAN DFPT Γ-point phonons, permittivity and Born charges with their ground state (20 atoms, 72 k-points, further k-points of its own for the field's response): 9.3 min on 16 vCPUs (AMD EPYC).", "Our DFT code, r²SCAN DFPT Γ-point phonons with their ground state (20 atoms, 320 k-points): 11 min on 16 vCPUs (AMD EPYC).", "pydefect, finite-size charge corrections, 8 runs: 2 to 3 s each on 4 vCPUs, summing to 19 s.", "Its runs, timed or not, include those on the perfect crystal, and the semilocal search for the defect's structures."]}}